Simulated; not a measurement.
{"formula": "TiVBr6", "space_group": "P-31m", "property": "band gap", "method": {"name": "HSE06, without phonons or spin–orbit coupling", "program": "dft", "known_error": "In our tests on 44 magnetic insulators of 3d metals, HSE06 missed the measured gap, mostly an edge of absorption, by 0.7 eV on average, and was usually too wide."}, "notes": ["Whether the gap is direct is judged in the zone of the magnetic cell, which is twice as large as the crystal's primitive cell and folds its bands.", "HSE06 can hold up moments and open a false gap in a compound that is really a metal, as many with one d electron or a mixed valence are.", "The remaining notes are on the crystal's structure and ground state.", "r²SCAN+U+rVV10 can choose the wrong magnetic order, or give one to a crystal that really has none."], "values": {"band_gap_eV": 1.44, "gap_type": "indirect, but nearly direct", "least_direct_gap_eV": 1.45, "sizes_of_the_largest_moments_within_atomic_spheres_μB": {"V": 2.35}}, "structure": {"cell": {"a": 6.516, "c": 6.189}, "sites": [["Ti", "1a", 0, 0, 0], ["V", "1b", 0, 0, 0.5], ["Br", "6k", 0.3127, 0, 0.2418]], "relaxed_in": "r²SCAN+U+rVV10 (U = 1.4 eV on Ti and 1 eV on V)", "starting_structure": "a calculated one from the Open Quantum Materials Database"}, "ground_state": {"method": "r²SCAN+U+rVV10", "program": "dft", "energy_above_hull_meV_per_atom": 20, "band_gap_eV": 0.97, "magnetic_order": "antiferromagnetic"}, "run_times": {"this_property": ["HSE06 single point with band energies (16 atoms, 18 k-points, bands at 8 k-points, spin-polarised): 42 s on 16 vCPUs (AMD EPYC).", "PBEsol+U single point (16 atoms, 12 k-points, spin-polarised): 11 s on 4 vCPUs (Intel Xeon).", "HSE06 single point (16 atoms, 18 k-points, spin-polarised): 40 s on 16 vCPUs (Intel Xeon).", "Together these used 23 vCPU-minutes."]}}